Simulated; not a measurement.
{"formula": "Sn2Se3", "space_group": "P-3m1", "property": "Bader charges", "method": {"name": "r²SCAN+rVV10, with Bader's analysis of the density", "program": "our DFT code", "known_error": "In our tests on over 100 crystals, our DFT code's and VASP's mean charges of an element differed by 0.01 e in the median, and by about 0.3 e at most, in perchlorates, where our DFT code's match a calculation with all the electrons."}, "notes": ["Sites are numbered by element in the order of the structure's list, and are given only where an element's atoms differ by 0.05 e or more.", "A Bader charge is not an oxidation state: in a salt it's usually smaller, and in an alloy it also counts how the atoms share the space.", "Our own script averages the atoms' charges, and gives any maximum of the density on a bond between two like atoms of a non-metal or metalloid to those atoms.", "Electrons between the atoms, as in an electride, count as an atom's unless the density has a maximum there.", "The values leave out spin–orbit coupling."], "caution": "The crystal's structure or ground state is in some doubt; see the notes after the results.", "structure": {"cell": {"a": 3.993, "c": 9.462}, "sites": [["Sn", "2d", "1/3", "2/3", 0.1905], ["Se", "1a", 0, 0, 0], ["Se", "2d", "1/3", "2/3", 0.653]], "relaxed_in": "r²SCAN+rVV10", "starting_structure": "a calculated one from the Alexandria database"}, "values": {"mean_charges_e": {"Sn": 1.09, "Se": -0.72}, "charges_of_unlike_sites_e": {"Se1": -0.81, "Se2": -0.68}, "mean_basin_volumes_Å3": {"Sn": 19.8, "Se": 30.3}}, "ground_state": {"method": "r²SCAN+rVV10", "program": "our DFT code", "energy_above_hull_meV_per_atom": 24, "magnetic_order": "none"}, "notes_on_the_results": {"notes": ["The remaining notes are on the crystal's structure and ground state.", "Another structure of this formula, one built by analogy with a form of Sn₂S₃, in space group Pnma, lies 19 meV per atom below the crystal."]}, "run_times": {"this_property": ["Our DFT code, r²SCAN+rVV10 single point with Bader charges (5 atoms, 882 k-points): 12 s on 4 vCPUs (AMD EPYC)."]}}